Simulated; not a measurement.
{"formula": "Ba2ScGaO5", "space_group": "Imma", "property": "spin–orbit splittings at the band edges", "method": {"name": "r²SCAN with spin–orbit coupling", "program": "dft", "known_error": "In our tests on 11 semiconductors with no atom heavier than tellurium, r²SCAN's split-off energies were typically 5% under the measured ones (in Carrier and Wei, arXiv:cond-mat/0403409), while its gaps are usually too narrow, and its spin splittings have had only one test against measurement (Sakano et al., arXiv:1205.3005)."}, "notes": ["The bands, and so the gap, were made self-consistent with spin–orbit coupling, with no atom moved.", "The crystal has an inversion, which with time reversal keeps every level twofold, so no band's spins are split.", "The remaining notes are on the crystal's structure and ground state.", "The gap in r²SCAN is typically 20 to 30% too narrow, by our tests."], "values": {"r²SCAN_gap_without_the_coupling_eV": 3.4, "r²SCAN_gap_with_the_coupling_eV": 3.4, "valence_top_at": "Γ", "conduction_bottom_at": "Γ", "valence_spin_splitting_meV": 0, "valence_spin_splitting_coefficient_α_eV_Å": 0, "conduction_spin_splitting_meV": 0, "conduction_spin_splitting_coefficient_α_eV_Å": 0}, "structure": {"cell": {"a": 5.903, "b": 15.39, "c": 6.053}, "sites": [["Ba", "8h", 0, 0.1185, 0.5038], ["Sc", "4a", 0, 0, 0], ["Ga", "4e", 0, 0.25, 0.0629], ["O", "4c", 0.25, 0.25, 0.25], ["O", "8g", 0.25, 0.0099, 0.25], ["O", "8h", 0, 0.1426, 0.9369]], "relaxed_in": "r²SCAN", "starting_structure": "a guess, made by putting other elements into another crystal's structure, and relaxing or resizing it with learned potentials"}, "ground_state": {"method": "r²SCAN", "program": "dft", "energy_above_hull_meV_per_atom": 11, "magnetic_order": "none"}, "notes_on_the_results": {"notes": ["Without the coupling, the valence edge at Γ has three levels within 164 meV. With it, the second pair of levels there lies 74 meV lower than the first, and the third 170 meV lower. The closest fit to one threefold level has a split-off energy of 39 meV. That doesn't count as a value, since unrelated levels can fit so small an energy by chance.", "Without the coupling, the conduction edge isn't a threefold level that lies clear of the other bands, so it gets no split-off energy.", "The remaining notes are on the crystal's structure and ground state.", "The crystal lies 11 meV per atom above another structure of this formula, one from our own calculations in space group Cmcm."]}, "run_times": {"this_property": ["r²SCAN+SOC single point with band energies (18 atoms, 32 k-points, with a search for the band edges over many further k-points): 25 s on 16 vCPUs (AMD EPYC)."]}}